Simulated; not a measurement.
{"material": "amorphous Al₀.₈Zr₀.₂O₁.₆ on 3C-SiC", "family": "amorphous insulators on silicon, germanium and other cubic channels", "design": {"channel": "3C-SiC", "host": "Al", "guest": "Zr", "share": 0.2, "nitrogen": 0}, "what": "one periodic stack of amorphous Al₀.₈Zr₀.₂O₁.₆ and 3C-SiC(001), with two interfaces", "formula": "Al28Zr7C60O76Si70", "method": "A stack is periodic, with two abrupt interfaces on 3C-SiC(001), and has no native oxide, interlayer, hydrogen or fixed charge. Both of the channel's faces end in Si. The insulator has just enough extra anions to take the electrons of the faces' cut bonds. The insulator was melted and quenched between the faces by the learned potential PET-MAD, with every mass set to 25 u, under restraints that keep the channel whole, its back bonds free of anions, the anions apart and the film unpolarised. Then r²SCAN relaxed it for up to about eight steps at one k-point, with the channel's inner planes held, and lined up the two sides by the potentials at their atoms. The insulator's edges are medians over 6 cells of the glass alone, which PET-MAD quenched and r²SCAN relaxed. They are from PBE0 with 1/ε∞ of exact exchange, in one snapshot of PET-MAD's zero-point and 300 K vibrations. The channel's edges are HSE06's at r²SCAN's lattice, with the valence edge raised as spin–orbit coupling raises r²SCAN's. The code is our DFT code, but for the channel's lattice and spin–orbit shift and the glass's ε∞, which are VASP's.", "check_against_measurements": {"summary": "This method failed its check, against internal photoemission from one group on 12 channels and photoemission from seven groups on silicon. Between channels, a change in the insulator's conduction edge over the channel's valence edge was 0.68 eV off (root mean square), where 0.5 was allowed and predicting no change gives 0.70. A change of insulator was 0.69 eV off for electrons, against 0.64, and 0.87 for holes, against 0.92. Without silica, both were about twice as far off as predicting no change. Against internal photoemission, the conduction edges of insulators other than silica lay 0.5 eV too low on silicon, on average, and 0.5 eV too high on germanium. Barriers for holes were 0.7 eV too high on average, and Al₂O₃'s and HfO₂'s on silicon 0.9 to 2.3 eV too high. Nine of the alloy channels weren't compared, SiGe among them. The channel's gap, which the barrier for electrons subtracts, is unchecked, as are the density, the permittivity and the bonds.", "properties": {}}, "caveats": ["The potential feels no long-range field, and it sets where the ions near the interface end up, and so the interface's dipole. Melting eight pairs again in r²SCAN moved their mean barriers by up to 0.7 eV, and the standard errors leave that out.", "A stack has a gap if r²SCAN gives it over 0.3 eV at its one k-point. The others are averaged in, and the mean is unsound if they are the majority.", "By our own rule, a cell is partly crystallised if its cations' strongest Bragg peak is over half a perfect crystal's. Glassy ones have 0.15 to 0.4 of it, and some lie between.", "The hybrid's gaps of these glasses can miss those of real films by about 2 eV either way. Silica's is 9.9 eV against a measured 8.9 (Afanas'ev and Stesmans, 2000)."], "this_stack": {"electron_barrier_ev": 2.382, "hole_barrier_ev": 2.314, "r2scan_gap_at_one_k_point_ev": 2.645}, "mean_of_all_stacks": {"electron_barrier_ev": 2.223, "hole_barrier_ev": 2.474, "percent_with_a_gap": 100.0}, "partly_crystallised": false, "strongest_bragg_peak_of_the_cations": 0.256, "mean_atom_of_the_channel_faces": {"bonds_to_insulator_anions": 2.0, "bonds_to_insulator_cations": 0.05, "bonds_along_the_face": 0.0, "share_with_under_four_bonds": 0.0}, "largest_force_left_ev_angstrom": 0.226, "quench_ps": 14.1, "structure_from_learned_potential": {"lattice_angstrom": [[8.708, 4.354, 0.0], [-4.354, 8.708, 0.0], [0.0, 0.0, 29.688]], "sites_fractional": [["Si", 0.967, 0.9784, 0.4437], ["Si", 0.3209, 0.1198, 0.4447], ["Si", 0.1703, 0.3997, 0.4434], ["Si", 0.5275, 0.525, 0.4484], ["Si", 0.3925, 0.8023, 0.4399], ["Si", 0.6803, 0.8957, 0.4366], ["Si", 0.6073, 0.2048, 0.4374], ["Si", 0.8843, 0.2945, 0.4368], ["Si", 0.8159, 0.6059, 0.4362], ["Si", 0.1019, 0.7018, 0.4364], ["C", 0.2487, 0.2575, 0.407], ["C", 0.3445, 0.9586, 0.4064], ["C", 0.4511, 0.6516, 0.4053], ["C", 0.5503, 0.3616, 0.4068], ["C", 0.6456, 0.0515, 0.4015], ["C", 0.7481, 0.7504, 0.4014], ["C", 0.8515, 0.4493, 0.4013], ["C", 0.9468, 0.1414, 0.4059], ["C", 0.0437, 0.8507, 0.4025], ["C", 0.1481, 0.5473, 0.403], ["Si", 0.0997, 0.1973, 0.3685], ["Si", 0.1968, 0.9042, 0.3679], ["Si", 0.3021, 0.5974, 0.3677], ["Si", 0.3996, 0.3067, 0.3687], ["Si", 0.4951, 0.0015, 0.3665], ["Si", 0.5978, 0.6988, 0.3662], ["Si", 0.6981, 0.4029, 0.3665], ["Si", 0.7985, 0.0975, 0.3661], ["Si", 0.898, 0.8003, 0.3653], ["Si", 0.0008, 0.499, 0.3653], ["C", 0.15, 0.05, 0.33], ["C", 0.45, 0.15, 0.33], ["C", 0.35, 0.45, 0.33], ["C", 0.65, 0.55, 0.33], ["C", 0.55, 0.85, 0.33], ["C", 0.85, 0.95, 0.33], ["C", 0.75, 0.25, 0.33], ["C", 0.05, 0.35, 0.33], ["C", 0.95, 0.65, 0.33], ["C", 0.25, 0.75, 0.33], ["Si", 0.0, 0.0, 0.2933], ["Si", 0.3, 0.1, 0.2933], ["Si", 0.2, 0.4, 0.2933], ["Si", 0.5, 0.5, 0.2933], ["Si", 0.4, 0.8, 0.2933], ["Si", 0.7, 0.9, 0.2933], ["Si", 0.6, 0.2, 0.2933], ["Si", 0.9, 0.3, 0.2933], ["Si", 0.8, 0.6, 0.2933], ["Si", 0.1, 0.7, 0.2933], ["C", 0.25, 0.25, 0.2567], ["C", 0.35, 0.95, 0.2567], ["C", 0.45, 0.65, 0.2567], ["C", 0.55, 0.35, 0.2567], ["C", 0.65, 0.05, 0.2567], ["C", 0.75, 0.75, 0.2567], ["C", 0.85, 0.45, 0.2567], ["C", 0.95, 0.15, 0.2567], ["C", 0.05, 0.85, 0.2567], ["C", 0.15, 0.55, 0.2567], ["Si", 0.1, 0.2, 0.22], ["Si", 0.2, 0.9, 0.22], ["Si", 0.3, 0.6, 0.22], ["Si", 0.4, 0.3, 0.22], ["Si", 0.5, 1.0, 0.22], ["Si", 0.6, 0.7, 0.22], ["Si", 0.7, 0.4, 0.22], ["Si", 0.8, 0.1, 0.22], ["Si", 0.9, 0.8, 0.22], ["Si", 1.0, 0.5, 0.22], ["C", 0.15, 0.05, 0.1833], ["C", 0.45, 0.15, 0.1833], ["C", 0.35, 0.45, 0.1833], ["C", 0.65, 0.55, 0.1833], ["C", 0.55, 0.85, 0.1833], ["C", 0.85, 0.95, 0.1833], ["C", 0.75, 0.25, 0.1833], ["C", 0.05, 0.35, 0.1833], ["C", 0.95, 0.65, 0.1833], ["C", 0.25, 0.75, 0.1833], ["Si", 0.0, 0.0, 0.1467], ["Si", 0.3, 0.1, 0.1467], ["Si", 0.2, 0.4, 0.1467], ["Si", 0.5, 0.5, 0.1467], ["Si", 0.4, 0.8, 0.1467], ["Si", 0.7, 0.9, 0.1467], ["Si", 0.6, 0.2, 0.1467], ["Si", 0.9, 0.3, 0.1467], ["Si", 0.8, 0.6, 0.1467], ["Si", 0.1, 0.7, 0.1467], ["C", 0.25, 0.25, 0.11], ["C", 0.35, 0.95, 0.11], ["C", 0.45, 0.65, 0.11], ["C", 0.55, 0.35, 0.11], ["C", 0.65, 0.05, 0.11], ["C", 0.75, 0.75, 0.11], ["C", 0.85, 0.45, 0.11], ["C", 0.95, 0.15, 0.11], ["C", 0.05, 0.85, 0.11], ["C", 0.15, 0.55, 0.11], ["Si", 0.1015, 0.1987, 0.0762], ["Si", 0.1989, 0.8979, 0.0731], ["Si", 0.2991, 0.6017, 0.0693], ["Si", 0.3987, 0.3034, 0.0735], ["Si", 0.5005, 0.9977, 0.0751], ["Si", 0.5997, 0.7006, 0.071], ["Si", 0.7, 0.401, 0.0745], ["Si", 0.7997, 0.096, 0.0756], ["Si", 0.8985, 0.798, 0.0715], ["Si", 0.0039, 0.5009, 0.0725], ["C", 0.149, 0.0524, 0.0401], ["C", 0.4481, 0.1482, 0.0416], ["C", 0.35, 0.4513, 0.0307], ["C", 0.6504, 0.5458, 0.0328], ["C", 0.5506, 0.855, 0.0355], ["C", 0.8446, 0.9503, 0.0363], ["C", 0.7518, 0.2475, 0.0417], ["C", 0.0545, 0.3441, 0.04], ["C", 0.9542, 0.6487, 0.0313], ["C", 0.2463, 0.7529, 0.0311], ["Si", 0.9969, 0.0128, 0.005], ["Si", 0.3004, 0.1008, 0.0052], ["Si", 0.1967, 0.3754, 0.9984], ["Si", 0.5124, 0.4716, 0.9929], ["Si", 0.3966, 0.8247, 0.9981], ["Si", 0.6914, 0.923, 0.9963], ["Si", 0.6002, 0.195, 0.009], ["Si", 0.9052, 0.2837, 0.0077], ["Si", 0.8107, 0.5691, 0.9984], ["Si", 0.0911, 0.7299, 0.9895], ["O", 0.3278, 0.7304, 0.6972], ["O", 0.4521, 0.2922, 0.6349], ["Al", 0.104, 0.4339, 0.8078], ["Al", 0.0655, 0.2018, 0.6025], ["O", 0.1925, 0.8191, 0.8426], ["Al", 0.8909, 0.4944, 0.6823], ["O", 0.0973, 0.6828, 0.9357], ["Zr", 0.6605, 0.7005, 0.7431], ["O", 0.3456, 0.9553, 0.7842], ["O", 0.7795, 0.206, 0.7592], ["O", 0.1431, 0.8756, 0.7373], ["Al", 0.3129, 0.1152, 0.5436], ["O", 0.0389, 0.8078, 0.5717], ["O", 0.2105, 0.4543, 0.4925], ["O", 0.3948, 0.5596, 0.6075], ["O", 0.9566, 0.3539, 0.7875], ["O", 0.9807, 0.2954, 0.5608], ["O", 0.4755, 0.157, 0.4669], ["O", 0.1154, 0.4065, 0.8676], ["Al", 0.7827, 0.3827, 0.7728], ["O", 0.4279, 0.3547, 0.858], ["O", 0.1085, 0.1865, 0.7245], ["O", 0.1215, 0.4466, 0.9576], ["O", 0.6142, 0.9206, 0.746], ["O", 0.6362, 0.4262, 0.8051], ["Al", 0.4527, 0.8917, 0.5724], ["O", 0.8593, 0.4148, 0.9776], ["Al", 0.4976, 0.5793, 0.5529], ["Al", 0.4446, 0.1924, 0.6833], ["Zr", 0.2858, 0.7408, 0.7714], ["O", 0.345, 0.9699, 0.9756], ["O", 0.2436, 0.75, 0.4638], ["O", 0.1447, 0.5097, 0.5793], ["Al", 0.1716, 0.3324, 0.6965], ["O", 0.6862, 0.5597, 0.4667], ["O", 0.8735, 0.5955, 0.6253], ["O", 0.3752, 0.8566, 0.6262], ["Al", 0.9642, 0.1679, 0.7615], ["Al", 0.5188, 0.9983, 0.7924], ["O", 0.3277, 0.0509, 0.6969], ["O", 0.1788, 0.581, 0.7863], ["O", 0.0825, 0.8851, 0.6573], ["Al", 0.294, 0.4051, 0.6039], ["O", 0.6496, 0.0735, 0.9773], ["Al", 0.2549, 0.2823, 0.8623], ["Al", 0.1397, 0.9152, 0.5355], ["O", 0.345, 0.2935, 0.5589], ["O", 0.856, 0.7401, 0.6994], ["Al", 0.0679, 0.7586, 0.8811], ["O", 0.9585, 0.6547, 0.4629], ["Al", 0.7678, 0.1746, 0.6404], ["Zr", 0.7714, 0.8218, 0.853], ["Zr", 0.9651, 0.4868, 0.9111], ["O", 0.9167, 0.5365, 0.5404], ["Al", 0.7152, 0.0621, 0.7293], ["Al", 0.0669, 0.4256, 0.5277], ["Al", 0.9828, 0.8682, 0.7084], ["O", 0.9362, 0.1081, 0.6299], ["Al", 0.612, 0.6962, 0.9351], ["O", 0.5401, 0.8493, 0.4651], ["Al", 0.9721, 0.9337, 0.6128], ["O", 0.629, 0.9558, 0.8368], ["O", 0.9424, 0.6379, 0.8659], ["O", 0.4467, 0.7338, 0.9576], ["O", 0.6028, 0.4332, 0.565], ["O", 0.2139, 0.1181, 0.8761], ["O", 0.4535, 0.5447, 0.4964], ["O", 0.8897, 0.0131, 0.725], ["O", 0.2359, 0.1337, 0.4904], ["O", 0.6988, 0.8504, 0.9478], ["O", 0.0563, 0.4667, 0.6994], ["Al", 0.2638, 0.8899, 0.6732], ["O", 0.794, 0.6258, 0.9481], ["O", 0.3539, 0.3311, 0.7161], ["O", 0.0144, 0.3442, 0.4679], ["O", 0.0423, 0.8853, 0.9746], ["O", 0.9511, 0.1517, 0.9772], ["O", 0.1775, 0.2982, 0.6371], ["O", 0.5421, 0.5213, 0.9404], ["O", 0.6352, 0.6687, 0.8758], ["O", 0.8133, 0.9427, 0.4654], ["O", 0.3161, 0.9105, 0.5341], ["O", 0.6055, 0.6916, 0.6691], ["O", 0.2581, 0.2337, 0.9759], ["O", 0.4764, 0.0742, 0.5698], ["Al", 0.2127, 0.0477, 0.7512], ["Al", 0.765, 0.7382, 0.646], ["O", 0.05, 0.9587, 0.489], ["O", 0.7833, 0.7411, 0.7934], ["O", 0.2422, 0.3102, 0.8008], ["O", 0.7469, 0.2507, 0.4662], ["O", 0.5515, 0.7434, 0.5678], ["Al", 0.0098, 0.6313, 0.5816], ["Al", 0.5231, 0.2526, 0.5814], ["Al", 0.122, 0.994, 0.8477], ["O", 0.9641, 0.9117, 0.8716], ["O", 0.0752, 0.0675, 0.7959], ["O", 0.7038, 0.2122, 0.5873], ["O", 0.802, 0.8859, 0.6191], ["O", 0.8249, 0.351, 0.6491], ["Al", 0.4343, 0.6929, 0.6473], ["O", 0.5502, 0.316, 0.9772], ["O", 0.1477, 0.0624, 0.5757], ["O", 0.7933, 0.3872, 0.8879], ["Zr", 0.8003, 0.4061, 0.5811], ["Zr", 0.4364, 0.3564, 0.7824], ["Zr", 0.6135, 0.4561, 0.8749], ["O", 0.6347, 0.1341, 0.6809], ["O", 0.766, 0.5017, 0.7279], ["O", 0.477, 0.646, 0.7706], ["O", 0.5089, 0.1737, 0.7737]]}, "structure_after_r2scan": {"lattice_angstrom": [[8.708, 4.354, 0.0], [-4.354, 8.708, 0.0], [0.0, 0.0, 29.688]], "sites_fractional": [["Si", 0.9717, 0.9776, 0.4439], ["Si", 0.3145, 0.1168, 0.4427], ["Si", 0.1724, 0.3974, 0.4422], ["Si", 0.5287, 0.5236, 0.4486], ["Si", 0.3953, 0.8012, 0.4393], ["Si", 0.6845, 0.8954, 0.4363], ["Si", 0.608, 0.2035, 0.4379], ["Si", 0.8869, 0.2944, 0.4369], ["Si", 0.8171, 0.6054, 0.4356], ["Si", 0.103, 0.7023, 0.4366], ["C", 0.2482, 0.2556, 0.4059], ["C", 0.3451, 0.9579, 0.4061], ["C", 0.4523, 0.65, 0.4053], ["C", 0.5494, 0.3592, 0.4074], ["C", 0.6455, 0.0516, 0.4019], ["C", 0.7495, 0.7503, 0.4011], ["C", 0.8524, 0.4484, 0.4012], ["C", 0.9481, 0.1411, 0.4058], ["C", 0.0455, 0.8504, 0.4023], ["C", 0.1492, 0.5472, 0.4032], ["Si", 0.0987, 0.197, 0.3681], ["Si", 0.197, 0.9033, 0.3676], ["Si", 0.3024, 0.5972, 0.3678], ["Si", 0.4, 0.3056, 0.3685], ["Si", 0.4961, 0.0016, 0.3665], ["Si", 0.599, 0.6987, 0.3663], ["Si", 0.6984, 0.4024, 0.3669], ["Si", 0.7992, 0.0974, 0.3664], ["Si", 0.8992, 0.8006, 0.3654], ["Si", 0.0012, 0.499, 0.3654], ["C", 0.15, 0.05, 0.33], ["C", 0.45, 0.15, 0.33], ["C", 0.35, 0.45, 0.33], ["C", 0.65, 0.55, 0.33], ["C", 0.55, 0.85, 0.33], ["C", 0.85, 0.95, 0.33], ["C", 0.75, 0.25, 0.33], ["C", 0.05, 0.35, 0.33], ["C", 0.95, 0.65, 0.33], ["C", 0.25, 0.75, 0.33], ["Si", 0.0, 0.0, 0.2933], ["Si", 0.3, 0.1, 0.2933], ["Si", 0.2, 0.4, 0.2933], ["Si", 0.5, 0.5, 0.2933], ["Si", 0.4, 0.8, 0.2933], ["Si", 0.7, 0.9, 0.2933], ["Si", 0.6, 0.2, 0.2933], ["Si", 0.9, 0.3, 0.2933], ["Si", 0.8, 0.6, 0.2933], ["Si", 0.1, 0.7, 0.2933], ["C", 0.25, 0.25, 0.2567], ["C", 0.35, 0.95, 0.2567], ["C", 0.45, 0.65, 0.2567], ["C", 0.55, 0.35, 0.2567], ["C", 0.65, 0.05, 0.2567], ["C", 0.75, 0.75, 0.2567], ["C", 0.85, 0.45, 0.2567], ["C", 0.95, 0.15, 0.2567], ["C", 0.05, 0.85, 0.2567], ["C", 0.15, 0.55, 0.2567], ["Si", 0.1, 0.2, 0.22], ["Si", 0.2, 0.9, 0.22], ["Si", 0.3, 0.6, 0.22], ["Si", 0.4, 0.3, 0.22], ["Si", 0.5, 1.0, 0.22], ["Si", 0.6, 0.7, 0.22], ["Si", 0.7, 0.4, 0.22], ["Si", 0.8, 0.1, 0.22], ["Si", 0.9, 0.8, 0.22], ["Si", 1.0, 0.5, 0.22], ["C", 0.15, 0.05, 0.1833], ["C", 0.45, 0.15, 0.1833], ["C", 0.35, 0.45, 0.1833], ["C", 0.65, 0.55, 0.1833], ["C", 0.55, 0.85, 0.1833], ["C", 0.85, 0.95, 0.1833], ["C", 0.75, 0.25, 0.1833], ["C", 0.05, 0.35, 0.1833], ["C", 0.95, 0.65, 0.1833], ["C", 0.25, 0.75, 0.1833], ["Si", 0.0, 0.0, 0.1467], ["Si", 0.3, 0.1, 0.1467], ["Si", 0.2, 0.4, 0.1467], ["Si", 0.5, 0.5, 0.1467], ["Si", 0.4, 0.8, 0.1467], ["Si", 0.7, 0.9, 0.1467], ["Si", 0.6, 0.2, 0.1467], ["Si", 0.9, 0.3, 0.1467], ["Si", 0.8, 0.6, 0.1467], ["Si", 0.1, 0.7, 0.1467], ["C", 0.25, 0.25, 0.11], ["C", 0.35, 0.95, 0.11], ["C", 0.45, 0.65, 0.11], ["C", 0.55, 0.35, 0.11], ["C", 0.65, 0.05, 0.11], ["C", 0.75, 0.75, 0.11], ["C", 0.85, 0.45, 0.11], ["C", 0.95, 0.15, 0.11], ["C", 0.05, 0.85, 0.11], ["C", 0.15, 0.55, 0.11], ["Si", 0.1019, 0.198, 0.076], ["Si", 0.1995, 0.8977, 0.0729], ["Si", 0.3, 0.6011, 0.0694], ["Si", 0.3998, 0.3021, 0.0733], ["Si", 0.501, 0.9972, 0.0749], ["Si", 0.6005, 0.7, 0.0709], ["Si", 0.7005, 0.4005, 0.074], ["Si", 0.7995, 0.096, 0.0753], ["Si", 0.8992, 0.7976, 0.0714], ["Si", 0.0043, 0.4999, 0.0724], ["C", 0.1494, 0.0516, 0.0399], ["C", 0.449, 0.1471, 0.0413], ["C", 0.3521, 0.4507, 0.0308], ["C", 0.6525, 0.5458, 0.0322], ["C", 0.5517, 0.8542, 0.0355], ["C", 0.8453, 0.9502, 0.0363], ["C", 0.7516, 0.2469, 0.0411], ["C", 0.0553, 0.343, 0.0399], ["C", 0.9558, 0.6482, 0.0312], ["C", 0.2483, 0.7523, 0.0313], ["Si", 0.9976, 0.0111, 0.0048], ["Si", 0.3013, 0.0987, 0.0052], ["Si", 0.2001, 0.3734, 0.9993], ["Si", 0.5142, 0.4719, 0.9927], ["Si", 0.3988, 0.8227, 0.998], ["Si", 0.693, 0.9219, 0.9966], ["Si", 0.6004, 0.1938, 0.0081], ["Si", 0.9061, 0.2823, 0.0075], ["Si", 0.8141, 0.5692, 0.9975], ["Si", 0.0944, 0.7291, 0.9905], ["O", 0.3646, 0.7257, 0.6969], ["O", 0.4786, 0.2808, 0.6351], ["Al", 0.1297, 0.426, 0.8089], ["Al", 0.0824, 0.1999, 0.6069], ["O", 0.2159, 0.8109, 0.8441], ["Al", 0.9232, 0.507, 0.6871], ["O", 0.1088, 0.6806, 0.937], ["Zr", 0.6846, 0.6907, 0.7443], ["O", 0.3732, 0.9463, 0.7857], ["O", 0.8095, 0.1968, 0.759], ["O", 0.1752, 0.8653, 0.7378], ["Al", 0.3811, 0.1217, 0.5291], ["O", 0.0774, 0.801, 0.5705], ["O", 0.2261, 0.4398, 0.4908], ["O", 0.4266, 0.5522, 0.6087], ["O", 0.9833, 0.3437, 0.7889], ["O", 0.0036, 0.2945, 0.5643], ["O", 0.4741, 0.1532, 0.4688], ["O", 0.1364, 0.4008, 0.8687], ["Al", 0.8085, 0.3725, 0.7752], ["O", 0.4493, 0.3472, 0.8593], ["O", 0.1369, 0.1783, 0.7253], ["O", 0.1301, 0.4457, 0.9578], ["O", 0.6398, 0.9122, 0.7464], ["O", 0.6602, 0.414, 0.807], ["Al", 0.4793, 0.895, 0.5717], ["O", 0.8645, 0.4144, 0.9773], ["Al", 0.5205, 0.575, 0.5529], ["Al", 0.4739, 0.1865, 0.6852], ["Zr", 0.3131, 0.7334, 0.7732], ["O", 0.3452, 0.9674, 0.9756], ["O", 0.2472, 0.7499, 0.4635], ["O", 0.1794, 0.501, 0.5784], ["Al", 0.1998, 0.3256, 0.6976], ["O", 0.688, 0.559, 0.4657], ["O", 0.9106, 0.5956, 0.624], ["O", 0.4093, 0.8567, 0.6262], ["Al", 0.993, 0.1577, 0.7623], ["Al", 0.5457, 0.991, 0.793], ["O", 0.3581, 0.044, 0.6984], ["O", 0.2079, 0.5721, 0.7876], ["O", 0.1167, 0.879, 0.6581], ["Al", 0.3263, 0.3947, 0.6037], ["O", 0.6486, 0.071, 0.9768], ["Al", 0.276, 0.2756, 0.8644], ["Al", 0.158, 0.9298, 0.5352], ["O", 0.3852, 0.2869, 0.5572], ["O", 0.8982, 0.7174, 0.6992], ["Al", 0.0888, 0.7523, 0.8819], ["O", 0.9587, 0.6546, 0.4617], ["Al", 0.7985, 0.1886, 0.6464], ["Zr", 0.7934, 0.8131, 0.8545], ["Zr", 0.9803, 0.4826, 0.9116], ["O", 0.9487, 0.5342, 0.5407], ["Al", 0.745, 0.0505, 0.7302], ["Al", 0.0912, 0.4172, 0.5294], ["Al", 0.016, 0.8569, 0.7084], ["O", 0.961, 0.1134, 0.6401], ["Al", 0.616, 0.6954, 0.9343], ["O", 0.5428, 0.8496, 0.464], ["Al", 0.0112, 0.9395, 0.6129], ["O", 0.6569, 0.95, 0.8371], ["O", 0.9625, 0.6331, 0.8658], ["O", 0.4508, 0.733, 0.9571], ["O", 0.6327, 0.433, 0.5643], ["O", 0.2363, 0.1106, 0.8773], ["O", 0.4613, 0.5414, 0.4977], ["O", 0.9174, 0.9942, 0.728], ["O", 0.2402, 0.1316, 0.4908], ["O", 0.7045, 0.8468, 0.9487], ["O", 0.0881, 0.4622, 0.7013], ["Al", 0.2969, 0.8838, 0.674], ["O", 0.8, 0.6229, 0.9465], ["O", 0.3821, 0.3241, 0.7171], ["O", 0.0187, 0.3434, 0.4673], ["O", 0.042, 0.8826, 0.9747], ["O", 0.9516, 0.1499, 0.977], ["O", 0.2075, 0.2928, 0.6377], ["O", 0.5477, 0.5207, 0.9399], ["O", 0.6477, 0.6644, 0.8751], ["O", 0.8174, 0.9427, 0.4648], ["O", 0.3388, 0.9315, 0.5349], ["O", 0.6422, 0.6894, 0.6682], ["O", 0.2594, 0.2319, 0.976], ["O", 0.5282, 0.0723, 0.5633], ["Al", 0.242, 0.0395, 0.7522], ["Al", 0.8038, 0.7353, 0.6459], ["O", 0.0586, 0.9555, 0.4883], ["O", 0.8053, 0.7351, 0.7944], ["O", 0.2662, 0.3007, 0.8025], ["O", 0.748, 0.2496, 0.4657], ["O", 0.5692, 0.7424, 0.565], ["Al", 0.0478, 0.629, 0.5808], ["Al", 0.5603, 0.2487, 0.5828], ["Al", 0.1464, 0.9862, 0.8487], ["O", 0.9869, 0.9051, 0.8716], ["O", 0.1043, 0.0568, 0.7963], ["O", 0.7388, 0.2189, 0.5924], ["O", 0.8433, 0.8831, 0.6203], ["O", 0.8489, 0.3657, 0.6532], ["Al", 0.4689, 0.6905, 0.6469], ["O", 0.551, 0.3158, 0.9766], ["O", 0.1282, 0.0481, 0.5799], ["O", 0.8125, 0.3804, 0.888], ["Zr", 0.8294, 0.4145, 0.5841], ["Zr", 0.4613, 0.3471, 0.7842], ["Zr", 0.6316, 0.4504, 0.8767], ["O", 0.6626, 0.1323, 0.6836], ["O", 0.7929, 0.4973, 0.7319], ["O", 0.5043, 0.6379, 0.7719], ["O", 0.535, 0.1653, 0.7744]]}, "definitions": "The barrier for holes is the channel's valence edge less the insulator's, and that for electrons is the insulator's conduction edge less the channel's. By our own rule, the glass's valence edge passes over one filled level for every 20 anions, which in oxides usually puts it 0.2 to 0.7 eV under the highest, and with nitrogen can put it further. Its conduction edge passes over up to as many empty levels that are spread over fewer than ten atoms.", "run_times": ["r²SCAN and HSE06 on the channel's crystal in our DFT code (8 atoms): 9 s on 16 vCPUs (AMD EPYC).", "melt, quench and vibrations of the glass with PET-MAD, 6 runs (117 atoms): 1,742 to 2,036 s each on 4 vCPUs (AMD EPYC).", "r²SCAN relaxation of the glass in our DFT code, 6 runs (117 atoms): 76 to 155 s each on 16 vCPUs (AMD EPYC).", "levels of the glass in our DFT code, once with HSE06 and twice with dielectric-dependent PBE0, 6 runs (117 atoms): 183 to 351 s each on 16 vCPUs (AMD EPYC, Intel Xeon).", "melt and quench of the insulator on the channel with PET-MAD, 10 runs (241 atoms): 637 to 1,521 s each on 16 vCPUs (AMD EPYC, Intel Xeon).", "r²SCAN relaxation of the stack in our DFT code, 10 runs (241 atoms): 61 to 133 s each on 16 vCPUs (AMD EPYC, Intel Xeon)."]}